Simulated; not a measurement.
{"formula": "La2CuO4", "space_group": "I4/mmm", "property": "electronic permittivity and Born charges", "method": {"name": "HSE06 perturbation theory, with the ions held, on the structure from r²SCAN, in its magnetic order and averaged over that order's domains", "program": "dft", "known_error": "In our tests of HSE06 on 15 magnetic insulators, beside four in which it gave no value or didn't finish, the electronic permittivity was typically 6% from the measured one, and no crystal's mean error was much over 10%, except in two compounds of Eu, whose values were 20 and 51% too high."}, "notes": ["The indices and the reflectance, at normal incidence, hold well below the gap and above the vibrations, and the polarisability is by Clausius and Mossotti's relation. A single permittivity is a mean over directions, and the single index and the reflectance follow from the mean electronic permittivity. The principal indices are listed lowest first, and the birefringence is their spread.", "Tensors have x along a and y in the plane of a and b, and a Born tensor is that of the atom at its site's listed position, with a row for each direction of the field. An element's sites are numbered in the structure's order.", "The structure's stability wasn't tested in HSE06.", "The remaining notes are on the crystal's structure and ground state.", "r²SCAN can choose the wrong magnetic order, or give one to a crystal that really has none."], "caution": "Some of these results are doubtful; see the notes after them.", "values": {"electronic_permittivity": 4.75, "refractive_index": 2.18, "principal_refractive_indices": [2.009, 2.261, 2.261], "birefringence": 0.252, "reflectance_below_the_gap": 0.138, "electronic_polarisability_Å3_per_formula_unit": 13.3, "electronic_permittivity_tensor": [[5.11, 0, 0], [0, 5.11, 0], [0, 0, 4.04]], "born_charges_e": [{"site": "La", "mean": 4.05, "tensor": [[4.02, 0, 0], [0, 4.02, 0], [0, 0, 4.1]]}, {"site": "Cu", "mean": 2.07, "tensor": [[2.79, 0, 0], [0, 2.79, 0], [0, 0, 0.63]]}, {"site": "O1", "mean": -2.41, "tensor": [[-2.14, 0, 0], [0, -3.06, 0], [0, 0, -2.02]]}, {"site": "O2", "mean": -2.67, "tensor": [[-2.81, 0, 0], [0, -2.81, 0], [0, 0, -2.39]]}]}, "measured": ["Measured on La2CuO4 (Cmce): electronic permittivity 5."], "structure": {"cell": {"a": 3.991, "c": 12.625}, "sites": [["La", "4e", 0, 0, 0.3515], ["Cu", "2a", 0, 0, 0], ["O", "4c", 0, 0.5, 0], ["O", "4d", 0, 0.5, 0.25]], "relaxed_in": "r²SCAN", "starting_structure": "a calculated one from the Materials Project"}, "ground_state": {"method": "r²SCAN", "program": "dft", "energy_above_hull_meV_per_atom": 0, "magnetic_order": "antiferromagnetic"}, "notes_on_the_results": {"notes": ["Where the gap without exact exchange is narrow or closed, as it is here, HSE06's electronic permittivity can be far off.", "The remaining notes are on the crystal's structure and ground state.", "Without a U, the gap in r²SCAN of a compound with moments on an open d shell can be several times too narrow."]}, "run_times": {"this_property": ["HSE06 single point (14 atoms, 36 k-points, spin-polarised): 2.2 min on 16 vCPUs (AMD EPYC).", "HSE06 DFPT permittivity and Born charges with their ground state (14 atoms, 36 k-points, spin-polarised): 16 min on 16 vCPUs (AMD EPYC).", "Together these used 4.9 vCPU-hours."]}}